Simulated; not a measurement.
{"material": "amorphous SiO₂/largely crystalline HfO₂ with an oxide layer of 75% Al and 25% Po", "family": "dipole layers between amorphous silica and largely crystalline hafnia", "design": {"dopant": "Po", "codopant": "Al", "share": 75}, "added_cations_1e14_per_cm2": {"Al": 5.44, "Po": 1.81}, "method": "Learned potentials made this structure. NEP89 quenched the two films, and PET-MAD relaxed them, and then, with every mass set to 25 u, melted the middle of the stack at 5000 K, held it at 3200 K for 4.5 ps, cooled it to 1400 K in 9 ps and then to 100 K, and relaxed it. r²SCAN at 500 eV (PAW, Γ point, dipole correction) then relaxed it for up to 12 steps, towards 0.12 eV/Å. Atoms tagged 0 stayed where the potentials put them, and those tagged 2 moved as one body. The undoped stacks' and crystalline oxides' values were calculated beforehand in the DFT code, with the same PAW files. A threshold shift is the vacuum step of a blank, which is the same stack with a layer of HfO₂, less this stack's.", "check_against_measurements": "This method missed its check: for six elements, differences between mean shifts were 0.32 V off, where 0.25 was allowed and predicting no change gives 0.44. That supports a large change's direction, and not its size. The other quantities are unchecked. Measured with Al alone, in other stacks: +40 mV for each 10¹⁴/cm² (Suarez-Segovia et al., IEEE Electron Device Letters), and +0.12 V for 0.56 nm of its oxide (Zheng et al., IEEE Transactions on Electron Devices, 2022). No measured shift was compared for Po.", "limits": "There is no silicon channel, gate metal or fixed charge, and the layer was put at the interface by hand. The potentials have no explicit long-range electrostatics. PET-MAD's energies favour large dipoles more than r²SCAN's do, so it probably exaggerates differences between layers. The slab's free faces can set its gap. The melt's height is fixed by an assumed volume for each oxide, which the added thickness mostly repeats.", "note": "This is one small glass. Its step scatters from glass to glass by 0.6 to 1.2 V, depending on the layer, so only the mean of many is a prediction. A state's shares are as the DFT code divides it among the atoms, and another division would give other shares.", "zero_of_the_shifts": "The blank only adds HfO₂ to HfO₂, which should shift nothing, yet its vacuum step lies 0.26 ± 0.05 V from that of the stack with no layer, for an unknown cause. So the zero of these shifts is unsure by about that much, and those from the blank were mostly more negative than the measured ones.", "threshold_shift_of_all_cells_V": {"mean": -0.368, "standard_error": 0.079, "cells": 126, "mean_from_the_stack_with_no_layer": -0.106}, "r2SCAN": {"vacuum_step_hafnia_less_silica_eV": -1.923, "slab_gap_eV": 3.345, "highest_filled_state_shares": {"O": 0.94, "Si": 0.0, "Hf": 0.05, "Al": 0.0, "Po": 0.0}, "lowest_empty_state_shares": {"O": 0.48, "Si": 0.02, "Hf": 0.07, "Al": 0.01, "Po": 0.43}, "threshold_shift_V": 0.296, "largest_force_left_eV_per_angstrom": 1.87, "dopants": {"Al": {"effective_coordination_number": 4.15, "oxygen_bond_angstrom": 1.787, "share_of_its_oxygens_on_Si": 0.64, "share_of_its_oxygens_on_Hf": 0.27}, "Po": {"effective_coordination_number": 3.68, "oxygen_bond_angstrom": 2.051, "share_of_its_oxygens_on_Si": 0.5, "share_of_its_oxygens_on_Hf": 0.5}}, "Si_O_Si_bridges": 37, "oxygens_on_one_Si": 22, "O_O_bonds": 0}, "structure_from_the_learned_potentials": {"cell_angstrom": [10.5, 10.5, 29.0], "elements": "O O O Si O Si Si Si O O O O O O Si O Si Si O O O O O O Si O Si O O Si Si Si O Si O O O Si Si O O O O O O O O Si O O O Si O Si O O O O O O Si O Si O Si O Si O Si O Si O O O O O O O Hf O O O O O O Hf Hf Hf O Hf O Hf O O Hf O O O O O O O O O O Hf O O Hf O O O O Hf O Hf Hf O O O O Hf O Hf O O Hf O O O Hf Hf O O Hf Hf Hf Hf O Hf Hf O O Hf O O O Al Al O Po Al O O Al O Po O O Al O O O O Al", "tags": "101000111111111001111000110001010101111100111011101011100000001001110000112112112122122211111222121211211222112211112222212112211111212222212221111111111111111111111", "positions_angstrom": [[8.099, 10.068, 14.582], [4.009, 0.845, 5.91], [2.178, 2.558, 11.555], [4.506, 9.771, 6.024], [3.148, 3.468, 6.377], [2.521, 4.906, 6.973], [2.584, 5.992, 9.574], [9.08, 2.959, 9.404], [7.801, 2.253, 15.041], [10.337, 4.155, 15.645], [1.95, 9.456, 15.166], [0.695, 0.545, 12.488], [1.727, 7.366, 9.255], [9.958, 8.557, 13.352], [3.495, 2.451, 15.137], [4.399, 2.02, 8.27], [7.486, 9.611, 6.216], [4.772, 1.117, 9.61], [3.836, 0.94, 15.703], [1.618, 4.904, 10.289], [6.789, 1.659, 12.695], [7.993, 0.663, 6.074], [10.472, 0.589, 6.459], [8.596, 8.468, 5.802], [7.828, 0.721, 15.694], [6.313, 6.639, 11.374], [9.773, 7.464, 6.357], [3.448, 8.718, 5.313], [9.188, 4.302, 8.487], [2.012, 1.423, 12.709], [3.411, 1.947, 6.972], [9.054, 8.775, 14.707], [0.634, 7.739, 5.468], [1.039, 3.614, 11.075], [2.069, 1.305, 7.63], [3.47, 0.353, 10.298], [4.36, 8.68, 14.117], [1.09, 9.26, 16.475], [3.414, 9.698, 11.465], [7.885, 3.008, 10.479], [2.666, 6.396, 6.265], [0.243, 10.16, 8.855], [10.206, 8.464, 10.662], [3.799, 6.313, 10.575], [0.288, 4.179, 12.399], [9.349, 5.873, 6.285], [5.838, 10.364, 9.527], [4.462, 7.199, 14.724], [2.069, 8.88, 11.681], [8.902, 1.745, 8.353], [5.378, 2.281, 10.563], [9.834, 4.478, 6.998], [4.641, 8.681, 11.198], [6.648, 2.679, 11.478], [10.493, 2.8, 10.163], [1.863, 9.152, 7.153], [10.144, 7.732, 7.934], [6.03, 9.548, 5.443], [9.42, 3.087, 6.193], [0.948, 4.583, 7.147], [9.185, 1.55, 6.753], [3.348, 5.159, 8.33], [5.116, 7.24, 10.561], [7.209, 9.273, 7.779], [2.166, 7.961, 6.039], [2.238, 2.188, 14.114], [0.379, 8.439, 9.201], [6.438, 4.021, 12.508], [1.078, 0.036, 7.515], [4.611, 9.432, 7.622], [5.838, 8.989, 8.577], [5.655, 7.423, 8.965], [0.73, 2.696, 18.292], [3.673, 2.281, 18.181], [1.744, 4.221, 23.634], [7.412, 4.593, 15.502], [8.376, 7.696, 19.883], [4.183, 0.712, 23.684], [9.995, 1.057, 18.232], [4.861, 3.02, 14.547], [1.779, 2.474, 21.678], [8.827, 3.067, 17.764], [1.743, 0.721, 23.631], [6.996, 7.715, 23.635], [0.691, 0.664, 20.013], [5.621, 4.215, 22.161], [0.372, 4.217, 22.159], [8.289, 5.964, 23.259], [0.63, 4.308, 20.152], [7.29, 2.71, 19.466], [3.176, 5.776, 17.809], [1.936, 5.941, 19.552], [3.15, 4.207, 19.819], [4.186, 4.214, 23.685], [5.62, 0.713, 22.162], [9.433, 0.717, 23.687], [3.229, 0.554, 19.868], [1.781, 9.465, 21.677], [6.483, 0.53, 16.54], [9.436, 4.216, 23.684], [0.363, 5.611, 18.089], [0.574, 7.631, 19.993], [9.752, 2.468, 21.869], [6.051, 2.751, 17.935], [8.293, 6.477, 17.668], [8.287, 9.464, 23.26], [9.757, 9.469, 21.871], [4.504, 2.464, 21.871], [7.56, 9.632, 19.616], [5.851, 4.244, 20.027], [7.031, 5.966, 21.676], [9.755, 5.966, 21.865], [5.734, 7.446, 20.055], [4.545, 4.131, 18.362], [3.12, 7.687, 19.672], [6.945, 6.368, 16.122], [8.286, 2.466, 23.262], [4.505, 9.463, 21.869], [7.032, 9.46, 21.678], [6.995, 4.218, 23.632], [1.745, 7.714, 23.628], [5.014, 0.662, 17.981], [1.782, 5.962, 21.672], [9.833, 7.624, 18.351], [10.082, 8.775, 15.999], [4.506, 5.963, 21.869], [0.37, 0.719, 22.161], [6.203, 9.165, 18.272], [5.993, 0.788, 19.834], [8.485, 4.425, 19.72], [2.109, 9.519, 19.387], [2.204, 2.304, 19.633], [9.437, 7.714, 23.681], [8.473, 1.063, 19.591], [0.372, 7.715, 22.156], [5.624, 7.713, 22.162], [3.036, 5.963, 23.257], [3.035, 2.465, 23.26], [4.185, 7.713, 23.685], [7.218, 6.049, 19.556], [3.037, 9.462, 23.259], [7.029, 2.464, 21.679], [6.992, 0.714, 23.632], [4.665, 7.75, 18.316], [3.086, 6.347, 14.702], [5.755, 6.329, 14.14], [3.708, 9.513, 17.906], [0.408, 9.359, 12.042], [10.047, 4.09, 18.744], [5.075, 7.401, 16.248], [10.375, 6.121, 12.937], [3.465, 10.07, 14.612], [9.242, 0.856, 16.439], [8.469, 5.74, 12.929], [6.477, 2.861, 13.992], [5.862, 5.809, 17.967], [1.657, 5.29, 16.066], [3.324, 0.282, 12.837], [1.178, 10.483, 17.566], [6.727, 5.76, 12.763], [1.32, 8.045, 17.55], [9.268, 9.526, 18.454], [8.131, 7.511, 15.036], [2.939, 3.646, 16.155], [8.732, 3.511, 16.012]]}, "structure_after_r2SCAN": {"cell_angstrom": [10.5, 10.5, 29.0], "elements": "O O O Si O Si Si Si O O O O O O Si O Si Si O O O O O O Si O Si O O Si Si Si O Si O O O Si Si O O O O O O O O Si O O O Si O Si O O O O O O Si O Si O Si O Si O Si O Si O O O O O O O Hf O O O O O O Hf Hf Hf O Hf O Hf O O Hf O O O O O O O O O O Hf O O Hf O O O O Hf O Hf Hf O O O O Hf O Hf O O Hf O O O Hf Hf O O Hf Hf Hf Hf O Hf Hf O O Hf O O O Al Al O Po Al O O Al O Po O O Al O O O O Al", "tags": "101000111111111001111000110001010101111100111011101011100000001001110000112112112122122211111222121211211222112211112222212112211111212222212221111111111111111111111", "positions_angstrom": [[8.46, 9.583, 14.479], [4.009, 0.845, 5.91], [2.293, 2.385, 11.581], [4.506, 9.771, 6.024], [3.148, 3.468, 6.377], [2.521, 4.906, 6.973], [2.596, 5.953, 9.603], [9.148, 2.951, 9.384], [8.316, 1.844, 14.844], [10.281, 4.405, 15.063], [2.296, 9.123, 14.984], [0.92, 0.367, 12.685], [1.711, 7.29, 9.248], [10.412, 8.198, 13.337], [3.94, 2.129, 15.186], [4.399, 2.02, 8.27], [7.486, 9.611, 6.216], [4.804, 1.092, 9.573], [4.163, 0.576, 15.684], [1.72, 4.828, 10.416], [7.125, 1.504, 12.582], [7.993, 0.663, 6.074], [10.472, 0.589, 6.459], [8.596, 8.468, 5.802], [8.308, 0.334, 15.51], [6.366, 6.513, 11.306], [9.773, 7.464, 6.357], [3.448, 8.718, 5.313], [9.188, 4.302, 8.487], [2.22, 1.294, 12.789], [3.411, 1.947, 6.972], [9.459, 8.337, 14.612], [0.634, 7.739, 5.468], [1.168, 3.454, 11.07], [2.069, 1.305, 7.63], [3.512, 0.291, 10.235], [4.825, 8.518, 14.103], [1.52, 8.667, 16.254], [3.549, 9.632, 11.377], [7.951, 3.003, 10.443], [2.666, 6.396, 6.265], [0.243, 10.16, 8.855], [10.283, 8.467, 10.678], [3.826, 6.307, 10.583], [0.419, 3.826, 12.47], [9.349, 5.873, 6.285], [5.876, 10.357, 9.516], [4.952, 7.054, 14.694], [2.242, 8.782, 11.592], [8.902, 1.745, 8.353], [5.424, 2.184, 10.593], [9.834, 4.478, 6.998], [4.805, 8.64, 11.199], [6.757, 2.536, 11.427], [10.592, 2.76, 10.099], [1.863, 9.152, 7.153], [10.144, 7.732, 7.934], [6.03, 9.548, 5.443], [9.42, 3.087, 6.193], [0.948, 4.583, 7.147], [9.185, 1.55, 6.753], [3.348, 5.159, 8.33], [5.173, 7.182, 10.538], [7.209, 9.273, 7.779], [2.166, 7.961, 6.039], [2.614, 2.065, 14.189], [0.392, 8.432, 9.195], [6.465, 3.818, 12.468], [1.078, 0.036, 7.515], [4.611, 9.432, 7.622], [5.838, 8.989, 8.577], [5.655, 7.423, 8.965], [1.214, 2.134, 18.134], [4.192, 1.686, 18.217], [2.181, 3.712, 23.528], [7.564, 4.1, 15.234], [8.832, 7.139, 19.718], [4.62, 0.202, 23.578], [10.494, 0.479, 18.066], [5.3, 2.583, 14.539], [2.216, 1.965, 21.571], [9.421, 2.785, 17.379], [2.18, 0.212, 23.524], [7.433, 7.206, 23.529], [1.126, 0.156, 19.888], [6.058, 3.706, 22.055], [0.809, 3.708, 22.053], [8.726, 5.455, 23.153], [1.084, 3.763, 20.016], [7.706, 2.199, 19.424], [3.687, 5.476, 17.706], [2.372, 5.47, 19.501], [3.591, 3.76, 19.595], [4.623, 3.704, 23.579], [6.057, 0.204, 22.056], [9.87, 0.207, 23.58], [3.638, 0.133, 20.042], [2.218, 8.956, 21.57], [6.963, 0.129, 16.347], [9.873, 3.706, 23.578], [0.899, 5.099, 17.952], [1.028, 7.138, 19.788], [10.189, 1.959, 21.763], [6.556, 2.259, 17.818], [8.719, 5.967, 17.481], [8.724, 8.954, 23.154], [10.194, 8.96, 21.765], [4.941, 1.954, 21.765], [8.021, 9.138, 19.525], [6.29, 3.751, 19.906], [7.468, 5.457, 21.569], [10.192, 5.457, 21.759], [6.218, 6.957, 19.926], [4.989, 3.579, 18.152], [3.56, 7.211, 19.602], [7.327, 5.906, 15.984], [8.723, 1.956, 23.155], [4.942, 8.953, 21.762], [7.469, 8.951, 21.572], [7.432, 3.708, 23.525], [2.182, 7.205, 23.522], [5.586, 0.181, 17.811], [2.218, 5.453, 21.566], [10.228, 7.116, 18.207], [10.446, 8.278, 15.946], [4.943, 5.454, 21.762], [0.806, 0.21, 22.055], [6.704, 8.733, 18.146], [6.481, 0.295, 19.726], [8.947, 3.873, 19.538], [2.634, 9.117, 19.453], [2.646, 1.858, 19.561], [9.874, 7.205, 23.575], [8.952, 0.611, 19.357], [0.809, 7.206, 22.05], [6.061, 7.204, 22.055], [3.473, 5.454, 23.151], [3.472, 1.956, 23.154], [4.622, 7.204, 23.579], [7.65, 5.492, 19.427], [3.474, 8.953, 23.153], [7.466, 1.955, 21.572], [7.429, 0.205, 23.525], [5.125, 7.326, 18.275], [3.552, 6.214, 14.77], [6.139, 6.116, 14.067], [4.198, 9.108, 17.956], [0.61, 9.198, 12.054], [10.536, 3.572, 18.552], [5.604, 7.121, 16.202], [10.298, 5.491, 13.354], [3.791, 9.828, 14.48], [9.716, 0.342, 16.283], [8.607, 5.337, 12.564], [6.894, 2.645, 13.942], [6.303, 5.289, 17.798], [2.406, 5.181, 16.14], [3.553, 0.145, 12.799], [1.593, 9.659, 17.552], [6.866, 5.514, 12.56], [1.853, 7.236, 16.973], [9.685, 9.004, 18.358], [8.655, 6.944, 14.843], [3.656, 3.323, 16.316], [9.079, 3.219, 15.737]]}, "run_times": ["melt and quench of 2 cells with the learned potential PET-MAD, 64 runs (165 atoms): 3,810 to 7,407 s each on 4 vCPUs (AMD EPYC).", "r²SCAN relaxation, 127 runs (165 atoms): 298 to 1,766 s each on 16 vCPUs (AMD EPYC, Intel Xeon).", "HSE06 single point, 4 runs (165 atoms): 636 to 881 s each on 16 vCPUs (AMD EPYC, Intel Xeon)."]}